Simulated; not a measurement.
{"formula": "RbMgAsI6", "space_group": "P312", "property": "point defect", "of": {"defect": "Li on Mg's site"}, "method": {"name": "r²SCAN+rVV10 supercell at one k-point, searched from several starting structures in PBEsol, corrected for its size, and set against HSE06's band edges", "program": "VASP 6.6.1, with our DFT code for the band edges and the permittivity, and pydefect 0.10.1 for the correction", "known_error": "Twenty-four acceptors' levels were 0.26 eV from measured ones on average, and mostly too deep, and localised holes were up to 0.8 eV too deep; formation energies were 0.5 eV off for Schottky and Frenkel pairs, nearly all in halides, and a like calculation of neutral oxygen vacancies was 0.8 eV off."}, "notes": ["Charges from +1 to −1 were calculated, in a supercell of 54 atoms whose images lie 12.9 Å apart. There, at one mean-value k-point, away from Γ, VASP relaxed nine defect structures with PBEsol, and then, with r²SCAN+rVV10, the best at each charge that the defect held. A relaxation stops, often at its first step in the second functional, once it is predicted to gain under 4 meV more in the first or 8 meV in the second, and that gain is counted. One that runs out of steps may have up to 50 meV left. The size correction (after Kumagai and Oba) uses a static permittivity of 5.6 to 13.1 by axis.", "The remaining notes are on the crystal's structure and ground state.", "The gap of a halide in r²SCAN+rVV10 is typically 25 to 35% too narrow, by our tests.", "With spin–orbit coupling a gap in r²SCAN+rVV10 is usually too narrow, so it needn't be nearer the real one than the gap without."], "caution": "Some of these results are doubtful; see the notes after them.", "values": {"host_band_gap_eV": 3.22, "stable_charges": [0, -1], "further_charges_may_be_stable": true, "transition_levels": [{"charges": "0/-1", "above_valence_band_eV": 1.2, "below_conduction_band_eV": 2.02, "kind": "hole localised at the defect"}], "formation_energy_with_fermi_level_at_valence_band_top_eV": {"0": 0.46, "-1": 1.66}, "formation_energy_with_fermi_level_in_mid_gap_eV": 0.05, "growth_for_these_energies": {"chemical_potentials_from_elements_at_0_K_eV": {"Li": -2.47, "Mg": -3.14}, "in_equilibrium_with": ["the phases into which the crystal would decompose, in its place", "elemental As", "solid AsI₃ from the Materials Project", "solid MgI₂ from the Materials Project", "solid Li₂MgI₄ (structure by analogy)"]}, "unpaired_electrons": {"0": 1, "-1": 0}, "capture_of_a_carrier": {"charge_before": 0, "captures": "electron", "zero_phonon_line_eV": 2.02, "relaxation_energy_eV": 1.16, "mean_phonon_energy_meV": 15, "huang_rhys_factor": 77.5, "classical_barrier_to_nonradiative_capture_eV": 0.16, "emission_peak_if_radiative_eV": 0.86, "emission_width_at_300_K_eV": 0.59}}, "structure": {"cell": {"a": 7.432, "c": 7.933}, "sites": [["Rb", "1a", 0, 0, 0], ["Mg", "1d", "1/3", "2/3", 0.5], ["As", "1f", "2/3", "1/3", 0.5], ["I", "6l", 0.3695, 0.003, 0.7104]], "relaxed_in": "r²SCAN+rVV10", "starting_structure": "a calculated one from the Alexandria database"}, "ground_state": {"method": "r²SCAN+rVV10", "program": "our DFT code", "energy_above_hull_meV_per_atom": 56, "magnetic_order": "none"}, "notes_on_the_results": {"notes": ["Aligned by the mean electrostatic potential, HSE06's valence-band top lies 0.28 eV below r²SCAN+rVV10's, and its conduction-band bottom 0.22 eV above r²SCAN+rVV10's, whose gap is 2.71 eV with the supercell's settings. These values leave out spin–orbit coupling, which narrows the ground state's gap by 0.27 eV. Unless it is said below, a deep level stays put while those edges move, so its depth changes by that edge's shift.", "At the level (0/−1) the hole is localised on a pair of I that were 4.04 Å apart. Its energy is taken from the orbital that it empties, in the distorted cell with that orbital filled, since r²SCAN would spread it out, and moves with the valence-band top from r²SCAN to HSE06. It isn't known whether the defect can turn positive, since no starting structure put a second hole into the first one's distortion.", "At a charge of −1, it has 6 I at 2.93 Å, where Mg had 6 I at 2.90 Å. At a charge of 0 the defect has the localised hole. It is shared by two I, which close from 4.04 to 3.28 Å and hold 47% and 43% of its orbital. Two other bonds of 2.80 to 2.94 Å, each between one As and one I, shorten by 0.17 Å.", "By these energies the crystal can't form from I₂ at 1000 K and 1 bar (−1.06 eV for I), so, of the growths that its competing phases allow, the one that needs the least of that gas is taken, whether or not it is the best. These energies put the crystal 56 meV per atom above its competing phases of other formulas, so it is taken as level with them, which narrows the chemical potentials' range or fixes them.", "At a charge of 0 the defect can capture an electron from the conduction-band bottom, which frees 2.02 eV. The atoms then move, by 16.9 amu^½ Å in mass-weighted distance, and give 1.16 eV to phonons, so the emission peaks at 0.86 eV. Of that relaxation, 0.21 eV is the correction for the cell's size, mostly for the ions' polarisation beyond it. The motion and its forces are only those within the cell. By the forces that set off that motion, the phonons' mean energy is 15 meV, and so the Huang–Rhys factor is 77. That makes the band 0.31 eV wide at half its height in the cold, and 0.59 eV at 300 K. The two states' parabolas cross 0.16 eV up, which is the classical barrier to capture without light. Any error in HSE06's gap passes into these energies. Stiff modes rule the phonons' mean energy, so the Huang–Rhys factor is a lower bound. The electron is taken from its band's edge, though by this method it first traps itself in this crystal, by 0.84 eV, which would lower the zero-phonon line by as much. In our tests in GaN, this method's emission peaks were 0.15 to 0.9 eV too low.", "These further numbers aren't settled. A state at a charge of +1 isn't counted, since this method can't put a further, loosely held hole on the same footing as the trapped first one. If it is counted, then by r²SCAN+rVV10's own states, at +1, 0 and −1, without the trapped one, (+1/0) lies 0.29 eV above the valence-band top.", "By this method a hole also traps itself in the perfect crystal, by 0.43 eV, so no more than the rest of its depth binds it to the defect.", "With the Fermi level less than 1.56 eV below the conduction-band bottom its energy is below zero, so it would form until it had pushed the Fermi level back. No growth is in equilibrium with so unstable a crystal. Its own atoms' chemical potentials are on average 0.06 eV higher than those that are used, and one element's may be many times that, which would shift the formation energies, but not the levels.", "Only the nearest neighbours are listed, so longer bonds may be left out. HSE06 often makes so wide a gap too narrow, by a few tenths of an eV or, in the widest, by over 2 eV, so levels may lie further from one edge or both than is given, and one just inside the true gap may be missed. The edges' error also passes into the formation energies of charged states, and of those with a shallow or localised carrier."]}, "run_times": {"this_property": ["Our DFT code, r²SCAN single point, 2 runs (9 atoms): 11 s (3×3×3 k-mesh) and 23 s (5×5×5 k-mesh) on 4 vCPUs (Intel Xeon).", "Our DFT code, r²SCAN single point with band energies, 4 runs (9 atoms): from 13 s (4×4×4 k-mesh, bands at 4 k-points) to 30 s (3×3×3 k-mesh, bands at 36 k-points) on 4 vCPUs (Intel Xeon), summing to 1.7 min.", "Our DFT code, HSE06 single point with band energies (9 atoms, 3×3×3 k-mesh, bands at 4 k-points): 74 s on 16 vCPUs (Intel Xeon).", "Our DFT code, r²SCAN DFPT Γ-point phonons, permittivity and Born charges with their ground state (9 atoms, 4×4×4 k-mesh, further k-points of its own for the field's response): 75 s on 16 vCPUs (Intel Xeon).", "pydefect, finite-size charge corrections, 15 runs: 2 to 4 s each on 4 vCPUs (AMD EPYC), summing to 40 s.", "Its runs, timed or not, include those on the perfect crystal, and any on an element, but not those behind its hull of competing phases."]}}